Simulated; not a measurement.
{"material": "amorphous Ta₇₀Ti₃₀ oxide", "nominal_atomic_percent": {"O": 70.15, "Ta": 20.9, "Ti": 8.96}, "how_its_cells_were_made": "The learned potential PET-MAD-S 1.6 cooled 6 melts of about 100 atoms (starting temperature 3900 to 4500 K) at 85 to 98 K/ps, with its pressure corrected to DFT's, to 45% of their starting temperature, and then to 300 K in a few ps. VASP, in r²SCAN+rVV10 without spin, then relaxed each glass's atoms and volume at 0 K. Springs kept the hot anions from pairing. So fast a quench leaves more disorder than a real glass has, and the composition may really crystallise or unmix.", "cell": "Number 6 of 6. One cell's values scatter about the glass's.", "atoms_in_the_cell": {"O": 73, "Ta": 22, "Ti": 9}, "structure": {"method": "A learned potential's quench, last relaxed in r²SCAN+rVV10 by our DFT code.", "cubic_cell_side_angstrom": 11.334, "positions_angstrom": {"O": [[9.77, 9.62, 2.54], [0.36, 10.19, 0.61], [10.15, 1.55, 5.25], [4.25, 10.94, 7.8], [8.23, 2.93, 7.14], [7.37, 4.64, 11.28], [4.26, 8.74, 2.52], [7.64, 0.44, 1.86], [0.54, 3.08, 7.35], [3.63, 2.43, 10.9], [1.18, 0.01, 6.93], [5.08, 10.91, 1.29], [9.32, 0.42, 7.46], [6.69, 0.62, 6.48], [3.06, 4.38, 5.93], [6.75, 7.63, 9.14], [1.19, 2.58, 9.72], [5.57, 2.14, 2.12], [2.28, 7.87, 1.13], [0.55, 8.17, 3.05], [4.51, 1.87, 5.94], [7.16, 6.93, 6.26], [4.1, 3.58, 3.61], [10.17, 3.59, 3.33], [8.09, 9.4, 7.73], [5.81, 9.53, 6.05], [1.29, 6.11, 7.99], [5.48, 0.18, 3.92], [5.36, 11.32, 10.11], [0.05, 6.97, 10.18], [8.08, 0.08, 4.23], [8.65, 4.98, 5.45], [2.18, 10.06, 2.61], [4.81, 4.16, 0.78], [2.41, 11.26, 9.7], [1.77, 8.67, 9.75], [2.48, 8.37, 4.92], [3.43, 6.4, 11.07], [7.57, 2.59, 4.62], [8.07, 5.37, 8.61], [0.7, 5.48, 4.31], [10.6, 4.5, 9.41], [4.7, 8.27, 7.98], [9.1, 5.88, 2.87], [8.66, 6.88, 10.83], [10.77, 9.35, 9.1], [9.79, 7.4, 4.64], [0.36, 10.53, 4.49], [1.41, 2.79, 4.48], [5.85, 7.11, 0.57], [2.27, 8.95, 7.51], [7.39, 8.46, 3.77], [5.19, 2.44, 8.62], [7.3, 9.56, 1.11], [5.82, 4.36, 6.76], [2.12, 3.83, 2.14], [6.91, 5.45, 3.69], [11.24, 0.82, 2.47], [7.82, 3.04, 2.22], [4.2, 9.04, 10.58], [0.26, 6.1, 1.49], [8.19, 10.8, 10.16], [5.37, 5.27, 9.68], [11.14, 0.41, 9.38], [0.15, 8.64, 6.46], [3.09, 1.11, 2.32], [6.94, 1.78, 11.15], [3.33, 10.75, 4.98], [10.1, 7.13, 7.94], [2.89, 1.8, 7.94], [3.16, 4.24, 8.62], [1.75, 4.84, 10.64], [3.06, 6.15, 3.32]], "Ta": [[4.27, 3.33, 7.04], [8.0, 9.98, 2.85], [3.82, 4.63, 10.44], [4.08, 1.23, 9.48], [2.58, 7.93, 3.13], [6.78, 11.2, 0.09], [8.35, 1.35, 6.1], [1.01, 1.46, 8.17], [4.93, 11.24, 6.0], [1.5, 9.81, 5.83], [0.25, 10.28, 2.6], [6.58, 8.32, 7.34], [9.66, 6.14, 9.42], [6.82, 6.35, 10.53], [11.13, 2.16, 3.84], [2.44, 4.44, 4.14], [1.05, 4.27, 8.84], [0.8, 10.31, 10.18], [10.86, 6.49, 3.32], [3.7, 2.87, 1.91], [4.03, 10.86, 2.79], [0.63, 7.85, 8.18]], "Ti": [[4.2, 7.97, 0.59], [7.64, 4.64, 6.94], [6.67, 3.24, 0.81], [1.32, 6.52, 0.13], [9.21, 10.45, 8.7], [6.94, 1.49, 3.25], [8.04, 6.84, 4.44], [3.61, 9.36, 8.77], [8.24, 4.25, 3.64]]}}, "density": {"method": "The volume that VASP's r²SCAN+rVV10 gave after the learned potential's quench.", "known_error": "It was 4% from the measured density (root mean square) in 45 oxide glasses and dense films.", "g_per_cm3": 6.36}, "thermal_conductivity": {"method": "Calculated by the harmonic theory of Allen and Feldman, in r²SCAN+rVV10 without spin, by our plane-wave PAW DFT code. That relaxed the cell's atoms again at its volume, to 0.003 eV/Å, and found its force constants by perturbation theory, at 500 eV and Γ. They were interpolated to 4×4×4 wavevectors, with the long-ranged forces of the Born charges. A mode's diffusivity sums its couplings to the others by the heat flux, and we gave that sum's delta function a Gaussian's standard deviation of 1.1 meV, which is four spacings of the lower half of the modes. The modes have Bose–Einstein statistics, and the structure is frozen at every temperature. Anharmonicity, the long free paths of sound waves, any electrons' heat and a film's interfaces are left out.", "known_error": "It usually reads low, and it failed its check on films. For about 55 bulk oxide glasses at room temperature, it gave a median 0.8 of the measured value, and 0.65 to 1.1 for eight in ten. About a quarter of those were measured as diffusivities, which we multiplied by our own heat capacities. For 19 oxide and nitride films the median was 0.8 too, but that range was 0.5 to 1.6, and it predicted the changes between one laboratory's films no better than assuming none. In–Zn and In–Ga–Zn oxides read 0.45 to 0.75, and no oxide of Hf or Zr could be checked. Other temperatures are nearly unchecked, and the cold values can be much lower still, as Si₃N₄'s was at 100 K.", "cautions": ["Some of these results are doubtful; see the notes after them."], "at_300_k_w_per_m_k": 0.656, "along_x_y_and_z_at_300_k_w_per_m_k": [0.63, 0.736, 0.602], "by_temperature_w_per_m_k": {"100 K": 0.336, "150 K": 0.454, "200 K": 0.542, "250 K": 0.607, "300 K": 0.656, "400 K": 0.72, "500 K": 0.758, "600 K": 0.782}, "notes_on_the_results": {"cautions": ["In this cell, some interpolated modes away from Γ are imaginary, and are left out."]}}, "dielectric_response": {"method": "Perturbation theory in r²SCAN+rVV10 by our DFT code, on a shifted 2×2×2 mesh, with the ions' part from the harmonic modes at Γ. One soft mode can dominate that part in a cell.", "known_error": "These weren't themselves checked against measurements. In 356 oxide cells both constants were a median 2% above those of a method in VASP, whose static constant erred by about 25% against measured oxides. That one was 1.6 to 1.8 times too high for five of nine films with much La or Zr, and only 0.4 to 0.6 of the four highest measured constants, those of Nb₂O₅, SrTa₂O₆, LaLuO₃ and a bismuth borate.", "electronic_dielectric_constant": 4.33, "static_dielectric_constant": 21.6, "mean_born_charges_e": {"O": -2.49, "Ta": 6.25, "Ti": 4.9}}, "run_times": ["r²SCAN+rVV10 relaxation, perturbation theory with a field and Allen–Feldman sums in our DFT code (104 atoms): 738 s on 16 vCPUs (AMD EPYC)."]}